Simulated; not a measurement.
{"formula": "Y5PtAg2", "space_group": "Pbam", "property": "optical response and colour of a metal", "method": {"name": "r²SCAN", "program": "dft", "known_error": "In our tests on 21 metals, its reflectance near 633 nm missed the measured one by 4 percentage points in the median, but by 19 to 28 in copper, TiN and AuAl₂, and in an earlier test by 38 in VN."}, "notes": ["The spectrum is that of independent particles, without local fields or spin–orbit coupling. The free electrons' damping isn't calculated, but taken as 0.1 eV. The transitions between bands are smeared by 0.1 eV, and their lifetimes, which would smooth peaks and dips, are left out.", "A reflectance is a flat surface's at normal incidence, and the colour is that of its mirror reflection in daylight. They and ε are means over polarisations. The film is free-standing and has that mean ε, and the sunlight is AM1.5G. The sphere is far smaller than the wavelength, and a value for a range is a mean over photon energy.", "r²SCAN puts the filled d bands of Ag too high, so any transitions from them begin too low, in a true metal by some tenths of an eV.", "The lowest plasmon is taken as the first energy at which ε₁ rises through zero with an ε₂ under 2, or under 5 if that zero is sharp. The strongest peak of energy loss can lie far higher. Over 8 eV ε₁ often grazes zero, so the plasmon can be many eV wide, and another zero could have counted. Its energy hasn't been tested against measurement."], "structure": {"cell": {"a": 6.919, "b": 11.996, "c": 4.974}, "sites": [["Y", "2a", 0, 0, 0], ["Y", "4g", 0.1526, 0.291, 0], ["Y", "4h", 0.1738, 0.5922, 0.5], ["Pt", "2c", 0, 0.5, 0], ["Ag", "4h", 0.0832, 0.8456, 0.5]], "relaxed_in": "r²SCAN", "starting_structure": "a calculated one from the Alexandria database"}, "values": {"unscreened_plasma_energy_of_free_electrons_eV": 2.21, "least_unscreened_plasma_energy_over_polarisations_eV": 1.57, "polarisation_of_plasmon_and_onset": "along c", "lowest_plasmon_eV": 12.06, "interband_onset_eV": null, "reflectance_percent": {"450 nm": 42, "550 nm": 50, "633 nm": 56, "650 nm": 57}, "permittivity_at_633_nm": {"ε1": -4.9, "ε2": 14}, "interband_ε2": {"0.5 eV": 57, "0.75 eV": 50, "1 eV": 36, "1.25 eV": 27, "1.5 eV": 22, "2 eV": 14, "3 eV": 8.2, "5 eV": 6.0}, "plasmonic_quality_−ε1/ε2_at_633_nm": 0.34, "colour_CIELAB": {"L*": 77, "a*": 2, "b*": 9, "C*": 10}, "sunlight_absorbed_by_an_opaque_piece_percent": 44, "daylight_through_a_10_nm_film_percent": 36, "width_of_hyperbolic_range_eV": 0.0, "absorption_of_a_small_sphere_in_water_um2_per_um3": {"400 to 700 nm": 25, "700 to 1350 nm": 6.2}, "mean_interband_ε2_from_800_to_2500_nm": 37}, "ground_state": {"method": "r²SCAN", "program": "dft", "energy_above_hull_meV_per_atom": 43, "magnetic_order": "none"}, "notes_on_the_results": {"notes": ["The free electrons' plasma energy is 2.21 eV (1.6 along a, 2.3 along b and 2.6 along c). The plasmon is given for light polarised along c, where the crystal conducts best. That polarisation's ε₁ first rises through zero at 2.49 eV, but with an ε₂ of 6.5 that is too damped to count as a plasmon. The lowest zero that is sharp, or has little loss, is the plasmon at 12.06 eV.", "For light polarised along c, the ε₂ of the transitions between bands is already over 1 at 0.3 eV, the lowest energy that is looked at, so no onset is given. A clear window, in which it stays under 1 just above the plasmon, is looked for only where the plasmon lies under 5 eV.", "At 633 nm, depending on the polarisation, it reflects 56% along a, 60% along b and 52% along c, a contrast of 8 points.", "Between 0.5 and 5 eV, a small sphere of it in water absorbs with its most prominent peak at 3.48 eV, where its cross-section for each volume is 49 μm² per μm³ and ε is −1.4 + 4.8i for the polarisation that absorbs most. By 5 eV that cross-section has risen further, to 73. The sphere's plasmon needs ε₁ near −3.5 and a small ε₂.", "From 3.93 eV to 5.24 eV, ε₁ is negative for one polarisation and positive for another, and that is the widest of several such stretches. But to count as hyperbolic it has to be larger in size than ε₂ in both, and no such range is 0.05 eV wide. Within that stretch it comes nearest at 4.62 eV, where ε is −1.7 + 7.0i along a, 0.06 + 7.3i along b and 1.8 + 7.5i along c."]}, "run_times": {"this_property": ["r²SCAN single point with independent-particle optics (16 atoms, 140 k-points, 70-point k-mesh for the optics, 286 bands, k·p interpolation between the k-points): 2.6 min on 4 vCPUs (AMD EPYC)."]}}